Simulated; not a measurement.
{"series": "Guests making the same hops into vacancies of amorphous NbN, in which only the guest changes", "guest": "Be", "host": "amorphous NbN", "what": "One Be atom on a site of Nb, hopping into a vacancy of that site's element beside it. A real glass needn't diffuse by vacancies, which can close up, above all when it's warm.", "method": "Plane-wave PAW DFT in our DFT code, in neutral cells at the host's own lattice, with a Gaussian smearing of 0.1 eV and no vibrational terms. r²SCAN relaxed the atoms to about 0.025 eV/Å, and ran climbing-image elastic bands to 0.06, at the one k-point (¼, ¼, ¼) and without the program's default test that a top has only one unstable direction. Its energies are single points with a search for lower electronic states, on a shifted 2×2×2 mesh, with a smooth cutoff centred on 510 eV, and are extrapolated to no smearing. PBEsol and RPBE have the same structures, scaled to the host's volume in that functional, with no relaxation or search of their own, so a very low barrier can come out negative. They start from r²SCAN's state, or for a foreign guest from V to Ni afresh, with a moment on it.", "search": "The learned potential PET-MAD-S 1.6 tried 24 random vacancies, each with up to three of its nearest like atoms. 23 stayed open at both ends of a hop with a barrier, and each took its easiest such hop. r²SCAN ran 12 of them for the host's own atom, and these are among those that it confirmed. So they aren't a fair sample of all its sites, and probably favour that atom over a guest. A guest starts from that atom's band. The potential also relaxed three bowed paths for it, and r²SCAN ran the lowest that went another way, if that was about as low. Other neighbours' hops, and the vacancy's way back round the guest, weren't tried.", "definitions": "The substitution energy is that of exchanging a host atom for the guest, with both elements as reservoirs. It and the binding count from any lower state to which the host relaxed once its atom was put back (host_settled_by_eV). A vacancy's formation energy is against its own element too. The binding is positive where the guest makes the vacancy cheaper to form. The barrier is the path's top over its start. The activation over the host's own atom is the guest's barrier, less that atom's on the same hop and less the binding. An element's reference is its crystal, relaxed in each functional: hexagonal close-packed Be; body-centred cubic Nb. A rate is (kT/h) exp(−barrier/kT), with that prefactor assumed, for a guest that is already at the start. It ignores the hop back, and so is no rate of diffusion. Neighbours lie within 0.45 Å of the sum of the two covalent radii. Charges and volumes are Bader's, and are null where the program warned of unstable basins at or beside the guest, and for Be, whose charges proved erratic. Moments are Hirshfeld's, and in a host that is otherwise no magnet a small one on the cell alone may be an artefact. atoms_near lists those within 3.6 Å of the guest, by their x, y and z from it in Å. band is at the one k-point, and gives each image's distance of the guest from its start in Å, and its energy in eV. Of the other bands, an unfinished one was usually stopped as too high, so its top is no saddle, and one to no well ends under 0.05 eV below its top. band's_warnings are the program's own codes. estimated_change_at_a_relaxed_volume_eV comes from the pressures and the bulk modulus, and isn't included in any value.", "lab_check": "This sort of host hasn't been checked. In metallic glasses, changes between guests in the main method's mean activation over the host's own atom missed those in measured activation energies of diffusion by 105% of their size.", "known_errors": "Sites differ, and one guest's barriers in one host scatter by a median 60% of their mean. A missed path leaves a barrier too high. Twice as many bowed paths from another seed moved 48 barriers by a mean of 0.000 eV (0.0% of their mean size). Going from the one k-point to the mesh moved 1309 barriers of voids and vacancies by a mean of 0.05 eV (5% of their mean size), and a 3×3×3 mesh then moved 16 voids' barriers by a mean of 0.02 eV (1% of their mean size). VASP's r²SCAN, on the same structures, differed from 23 barriers by a mean of 0.005 eV (0.5% of their mean size). The test of a top's order left 13 voids' barriers unchanged, 12 of them in metallic glasses. Three more, in trial cells of nitrides, gave no comparison, as the repeat found a lower start. No larger cell was tried.", "the_host": {"cells": "3 periodic cells with no surface, chosen from four or five for a low energy and no strong Bragg peak, though so small a cell can be partly ordered or demixed. Learned potentials quenched them from the melt (NEP89, under 1 GPa, at about 100 K/ps; PET-MAD-S 1.6 at about 200 K/ps), with springs to keep hot anions from pairing. The learned PET-MAD-S 1.6 annealed each briefly and kept whichever of 500 or more local disturbances, swaps of unlike atoms among them, lowered it, and r²SCAN relaxed it to about zero stress. Such a glass can still settle further, and a deposited film can be more porous, less pure or crystalline.", "atoms_in_a_cell": {"N": 56, "Nb": 56}, "in_r²SCAN_without_spin": {"density_g_cm3": 7.47, "one_cell's_rough_bulk_modulus_GPa": 240, "states_at_the_Fermi_level_per_eV_and_atom": 0.36, "mean_Bader_charges_e": {"N": -1.64, "Nb": 1.64}}}, "over_the_hops": {"on_Nb_sites": {"substitution_energy_eV": {"count": 4, "mean": {"r²SCAN": 1.26, "PBEsol": 1.48, "RPBE": 1.08}, "r²SCAN's_range": [0.76, 2.06], "r²SCAN's_standard_error": 0.28, "methods'_agreement_beyond_0.05_eV": {"on_each_member's_sign": {"agree": 4, "disagree": 0}, "on_each_pair's_order": {"agree": 5, "disagree": 0, "too_close_to_tell": 1}}}, "binding_to_the_vacancy_eV": {"count": 1, "mean": {"r²SCAN": -0.58, "PBEsol": -0.57, "RPBE": -0.48}, "methods'_agreement_beyond_0.05_eV": {"on_each_member's_sign": {"agree": 1, "disagree": 0}}}, "barrier_eV": {"count": 4, "mean": {"r²SCAN": 0.82, "PBEsol": 0.83, "RPBE": 0.79}, "r²SCAN's_range": [0.55, 1.16], "r²SCAN's_standard_error": 0.13, "methods'_agreement_beyond_0.05_eV": {"on_each_member's_sign": {"agree": 4, "disagree": 0}, "on_each_pair's_order": {"agree": 5, "disagree": 0, "too_close_to_tell": 1}}}, "activation_over_the_host's_own_atom_eV": {"count": 1, "mean": {"r²SCAN": -1.3, "PBEsol": -1.44, "RPBE": -1.16}, "methods'_agreement_beyond_0.05_eV": {"on_each_member's_sign": {"agree": 1, "disagree": 0}}}}}, "hops": [{"hop": 1, "cell": 1, "between_sites_of": "Nb", "no_binding": "The guest's places with and without the vacancy are 1.3 Å apart, so the difference between two sites might count as binding.", "barrier_eV": {"r²SCAN": 0.87, "PBEsol": 0.96, "RPBE": 0.87}, "end_over_start_eV": {"r²SCAN": -0.16, "PBEsol": -0.05, "RPBE": -0.09}, "substitution_energy_eV": {"r²SCAN": 2.06, "PBEsol": 2.16, "RPBE": 1.81}, "barrier_of_the_host's_own_atom_eV": {"r²SCAN": 2.01, "PBEsol": 2.09, "RPBE": 2.08}, "vacancy's_formation_energy_with_no_guest_eV": {"r²SCAN": 2.14, "PBEsol": 2.45, "RPBE": 1.7}, "log10_of_the_hop's_rate_per_s": {"100 °C": {"r²SCAN": 1.2, "PBEsol": 0.0, "RPBE": 1.2, "spread": 1.2}, "400 °C": {"r²SCAN": 6.6, "PBEsol": 6.0, "RPBE": 6.6, "spread": 0.6}}, "in_r²SCAN": {"with_no_vacancy": {"distance_from_the_site_Å": 0.7, "neighbours": {"N": {"count": 2, "shortest_Å": 1.68, "mean_Å": 1.69}, "Nb": {"count": 6, "shortest_Å": 2.59, "mean_Å": 2.75}}, "charge_e": null, "moment_μB": 0.0}, "at_the_start": {"neighbours": {"N": {"count": 3, "shortest_Å": 1.64, "mean_Å": 1.71}, "Nb": {"count": 3, "shortest_Å": 2.62, "mean_Å": 2.77}}, "charge_e": null, "moment_μB": 0.0, "atoms_near": "N 0.66 1.29 0.77; N -1.16 -0.61 1.09; N 0.36 -1.17 -1.28; Nb -0.68 -2.52 0.22; Nb -0.95 1.32 2.13; Nb 2.15 -1.99 -0.63; N -0.90 2.50 -1.46; Nb -3.14 -0.47 0.17; N 1.14 -2.88 0.99; Nb 0.55 3.25 -0.06; Nb -1.80 -1.61 -2.34; N -1.26 0.20 -3.13; N 2.14 -0.10 2.79; Nb -2.61 2.37 -0.17; Nb 2.13 1.97 2.11; Nb 0.76 -0.46 -3.47"}, "at_the_top": {"neighbours": {"N": {"count": 2, "shortest_Å": 1.7, "mean_Å": 1.7}, "Nb": {"count": 3, "shortest_Å": 2.73, "mean_Å": 2.89}}, "charge_e": null, "moment_μB": 0.0, "atoms_near": "N -0.58 -1.55 -0.41; N -0.32 0.82 1.46; N 1.01 0.43 -1.84; N 2.48 -1.00 0.09; Nb 1.07 -2.49 0.31; N 0.97 2.60 -0.54; Nb -0.38 -0.86 -2.75; N -2.01 2.14 -0.60; Nb -0.55 2.88 0.81; Nb -0.59 2.02 -2.23; N -2.37 -0.19 -2.28; N -2.45 -1.02 2.03; N 2.68 1.16 1.66; Nb -1.88 0.82 2.79; Nb -1.78 -2.81 1.06; Nb 1.06 1.59 2.98; Nb 2.64 -0.83 2.29"}, "moving_most_across_the_top": "the guest", "at_the_end": {"neighbours": {"N": {"count": 3, "shortest_Å": 1.64, "mean_Å": 1.72}, "Nb": {"count": 3, "shortest_Å": 2.62, "mean_Å": 2.76}}, "charge_e": null, "moment_μB": 0.0}, "jump_Å": 3.06, "neighbours_left_behind": 6, "other_atoms_that_moved_over_1_Å": [], "band": [[0.0, 0.0], [0.4, 0.37], [1.1, 0.75], [1.5, 0.97], [1.8, 0.9], [2.2, 0.62], [2.5, 0.19], [2.9, 0.05], [3.1, -0.07]], "other_bands'_tops_eV": ["1.05"], "moved_with_spin": false, "rise_in_the_cell's_pressure_from_start_to_top_GPa": -0.03, "estimated_change_at_a_relaxed_volume_eV": {"barrier": 0.0}}}, {"hop": 2, "cell": 1, "between_sites_of": "Nb", "no_binding": "Beside the vacancy the guest led to an arrangement that is lower for the host's own atom too, and that gain would count as binding.", "doubts": ["At the start, the guest lies over 1 Å from its place in the hop of the host's own atom."], "barrier_eV": {"r²SCAN": 1.16, "PBEsol": 1.08, "RPBE": 1.02}, "end_over_start_eV": {"r²SCAN": 1.05, "PBEsol": 1.05, "RPBE": 0.91}, "substitution_energy_eV": {"r²SCAN": 1.13, "PBEsol": 1.38, "RPBE": 1.06}, "barrier_of_the_host's_own_atom_eV": {"r²SCAN": 0.76, "PBEsol": 0.9, "RPBE": 0.91}, "vacancy's_formation_energy_with_no_guest_eV": {"r²SCAN": 1.62, "PBEsol": 2.1, "RPBE": 1.29}, "log10_of_the_hop's_rate_per_s": {"100 °C": {"r²SCAN": -2.8, "PBEsol": -1.6, "RPBE": -0.8, "spread": 2.0}, "400 °C": {"r²SCAN": 4.4, "PBEsol": 5.1, "RPBE": 5.5, "spread": 1.1}}, "in_r²SCAN": {"with_no_vacancy": {"distance_from_the_site_Å": 0.6, "neighbours": {"N": {"count": 3, "shortest_Å": 1.71, "mean_Å": 1.72}, "Nb": {"count": 4, "shortest_Å": 2.49, "mean_Å": 2.78}}, "charge_e": null, "moment_μB": 0.0}, "at_the_start": {"neighbours": {"N": {"count": 3, "shortest_Å": 1.69, "mean_Å": 1.71}, "Nb": {"count": 3, "shortest_Å": 2.65, "mean_Å": 2.74}}, "charge_e": null, "moment_μB": 0.0, "atoms_near": "N -0.37 -0.77 -1.46; N 1.30 1.10 -0.21; N -0.83 -0.90 1.23; N -0.79 1.96 1.12; Nb 1.13 0.76 -2.28; Nb -1.77 -2.10 -0.36; Nb -0.48 0.53 2.71; N -0.34 2.19 -2.20; Nb 0.30 3.10 -0.44; N 2.45 -1.18 -1.58; N 2.94 -0.58 1.10; Nb 2.29 1.38 1.77; N -3.18 -0.58 -0.25; Nb 0.88 -2.57 -2.18; Nb -3.00 -0.72 1.81"}, "at_the_top": {"neighbours": {"N": {"count": 3, "shortest_Å": 1.75, "mean_Å": 1.86}, "Nb": {"count": 4, "shortest_Å": 2.58, "mean_Å": 2.8}}, "charge_e": null, "moment_μB": 0.0, "atoms_near": "N -1.28 -1.19 0.09; N 0.82 1.08 1.23; N -1.36 1.45 -0.20; N 1.31 -1.39 -1.11; N 0.79 -1.74 1.66; Nb -1.10 1.38 1.88; N 1.31 1.45 -1.82; N -1.31 -0.27 -2.50; Nb 0.06 -2.84 0.02; Nb -2.70 -0.03 -0.95; Nb -1.33 -1.46 2.17; Nb -0.61 2.39 -1.89; Nb 1.99 2.42 -0.13; Nb 1.26 -0.26 2.92; Nb 0.36 -1.40 -2.96; Nb 2.77 -0.09 -1.86; N -2.82 -0.02 2.09; N 3.44 0.83 -0.08"}, "moving_most_across_the_top": "the guest", "at_the_end": {"neighbours": {"N": {"count": 3, "shortest_Å": 1.7, "mean_Å": 1.75}, "Nb": {"count": 4, "shortest_Å": 2.43, "mean_Å": 2.74}}, "charge_e": null, "moment_μB": 0.0}, "jump_Å": 2.19, "neighbours_left_behind": 6, "other_atoms_that_moved_over_1_Å": [], "band": [[0.0, 0.0], [0.3, -0.03], [0.4, 0.07], [0.5, 0.04], [0.6, 0.01], [0.9, 0.18], [1.3, 0.51], [1.5, 0.9], [1.9, 1.23], [2.2, 1.13]], "band's_warnings": ["neb_end_point"], "moved_with_spin": false, "rise_in_the_cell's_pressure_from_start_to_top_GPa": 0.47, "estimated_change_at_a_relaxed_volume_eV": {"barrier": 0.03}}}, {"hop": 3, "cell": 2, "between_sites_of": "Nb", "left_the_site": "With no vacancy beside it, the guest slid 1.1 Å off the site.", "doubts": ["At the start, the guest lies over 1 Å from its place in the hop of the host's own atom.", "Some of these results are doubtful; see the notes after them."], "barrier_eV": {"r²SCAN": 0.55, "PBEsol": 0.56, "RPBE": 0.63}, "end_over_start_eV": {"r²SCAN": 0.31, "PBEsol": 0.41, "RPBE": 0.28}, "substitution_energy_eV": {"r²SCAN": 1.11, "PBEsol": 1.33, "RPBE": 0.85}, "binding_to_the_vacancy_eV": {"r²SCAN": -0.58, "PBEsol": -0.57, "RPBE": -0.48}, "activation_over_the_host's_own_atom_eV": {"r²SCAN": -1.3, "PBEsol": -1.44, "RPBE": -1.16}, "barrier_of_the_host's_own_atom_eV": {"r²SCAN": 2.43, "PBEsol": 2.58, "RPBE": 2.27}, "vacancy's_formation_energy_with_no_guest_eV": {"r²SCAN": 0.37, "PBEsol": 0.47, "RPBE": -0.12}, "log10_of_the_hop's_rate_per_s": {"100 °C": {"r²SCAN": 5.4, "PBEsol": 5.3, "RPBE": 4.3, "spread": 1.1}, "400 °C": {"r²SCAN": 9.0, "PBEsol": 8.9, "RPBE": 8.4, "spread": 0.6}}, "in_r²SCAN": {"with_no_vacancy": {"distance_from_the_site_Å": 1.1, "neighbours": {"N": {"count": 3, "shortest_Å": 1.67, "mean_Å": 1.69}, "Nb": {"count": 3, "shortest_Å": 2.5, "mean_Å": 2.59}}, "charge_e": null, "moment_μB": 0.0}, "at_the_start": {"neighbours": {"N": {"count": 3, "shortest_Å": 1.64, "mean_Å": 1.69}, "Nb": {"count": 4, "shortest_Å": 2.53, "mean_Å": 2.71}}, "charge_e": null, "moment_μB": 0.0, "atoms_near": "N 1.15 -0.99 -0.61; N -1.23 0.18 -1.16; N -0.61 -0.67 1.48; Nb -0.30 -1.47 -2.04; Nb -2.35 -1.19 0.21; Nb 0.31 -2.52 0.76; N -1.04 2.25 0.96; N 1.88 1.30 1.54; Nb 0.92 -0.11 2.87; Nb -2.45 1.80 -0.37; Nb 2.89 -0.52 0.87; Nb -1.93 0.88 2.47; N 1.95 2.34 -1.37"}, "at_the_top": {"neighbours": {"N": {"count": 2, "shortest_Å": 1.66, "mean_Å": 1.68}, "Nb": {"count": 3, "shortest_Å": 2.8, "mean_Å": 2.93}}, "charge_e": null, "moment_μB": 0.0, "atoms_near": "N 1.51 0.08 -0.67; N -1.08 -0.03 1.32; N -1.75 0.75 -1.42; N -1.63 -2.13 -0.75; Nb -2.75 -0.49 0.10; N 1.78 -1.02 2.14; Nb 2.70 0.60 1.09; Nb 0.35 0.45 2.95; Nb 0.99 -0.04 -2.89; N 1.42 2.05 1.92; Nb -1.72 -0.98 -2.54; N 0.81 2.11 -2.50; N -1.49 2.97 0.85; N 1.03 -3.38 -0.11; Nb 3.18 -1.31 -1.02"}, "moving_most_across_the_top": "N, 2.4 Å from the guest", "at_the_end": {"neighbours": {"N": {"count": 3, "shortest_Å": 1.66, "mean_Å": 1.69}, "Nb": {"count": 3, "shortest_Å": 2.42, "mean_Å": 2.68}}, "charge_e": null, "moment_μB": 0.0}, "jump_Å": 3.7, "neighbours_left_behind": 7, "other_atoms_that_moved_over_1_Å": [], "band": [[0.0, 0.0], [0.6, 0.31], [1.0, 0.31], [1.4, 0.47], [1.7, 0.36], [2.0, 0.3], [2.4, 0.56], [2.6, 0.2], [3.1, 0.45], [3.7, 0.3]], "band's_warnings": ["neb_end_point"], "other_bands'_tops_eV": ["0.56"], "moved_with_spin": false, "rise_in_the_cell's_pressure_from_start_to_top_GPa": -0.69, "estimated_change_at_a_relaxed_volume_eV": {"barrier": -0.01}}, "notes_on_the_results": {"doubts": ["At the end, the guest lies over 1 Å from its place in the hop of the host's own atom."]}}, {"hop": 4, "cell": 3, "between_sites_of": "Nb", "no_binding": "The guest's places with and without the vacancy are 2.2 Å apart, so the difference between two sites would count as binding.", "doubts": ["At the start, the guest lies over 1 Å from its place in the hop of the host's own atom.", "Some of these results are doubtful; see the notes after them."], "barrier_eV": {"r²SCAN": 0.71, "PBEsol": 0.74, "RPBE": 0.66}, "end_over_start_eV": {"r²SCAN": 0.66, "PBEsol": 0.72, "RPBE": 0.6}, "substitution_energy_eV": {"r²SCAN": 0.76, "PBEsol": 1.05, "RPBE": 0.58}, "barrier_of_the_host's_own_atom_eV": {"r²SCAN": 0.47, "PBEsol": 0.57, "RPBE": 0.51}, "vacancy's_formation_energy_with_no_guest_eV": {"r²SCAN": 1.53, "PBEsol": 1.88, "RPBE": 1.11}, "log10_of_the_hop's_rate_per_s": {"100 °C": {"r²SCAN": 3.3, "PBEsol": 3.0, "RPBE": 3.9, "spread": 0.9}, "400 °C": {"r²SCAN": 7.8, "PBEsol": 7.6, "RPBE": 8.2, "spread": 0.6}}, "in_r²SCAN": {"with_no_vacancy": {"distance_from_the_site_Å": 0.7, "neighbours": {"N": {"count": 3, "shortest_Å": 1.67, "mean_Å": 1.72}, "Nb": {"count": 4, "shortest_Å": 2.5, "mean_Å": 2.77}}, "charge_e": null, "moment_μB": 0.0}, "at_the_start": {"neighbours": {"N": {"count": 3, "shortest_Å": 1.64, "mean_Å": 1.72}, "Nb": {"count": 1, "shortest_Å": 2.7, "mean_Å": 2.7}}, "charge_e": null, "moment_μB": 0.0, "atoms_near": "N -0.57 -0.11 -1.53; N -0.01 -1.36 1.11; N 0.61 1.57 0.54; Nb -0.40 -0.15 2.67; N -1.77 1.17 1.96; Nb 2.60 1.75 0.48; Nb -0.37 3.13 -0.52; Nb 0.62 1.54 -2.75; Nb -1.50 -1.72 -2.34; N 2.74 -1.83 -0.17; Nb -2.47 1.09 -1.99; Nb 1.52 -2.23 -2.11; Nb 1.73 -2.56 1.62; N -3.45 0.95 -0.18"}, "at_the_top": {"neighbours": {"N": {"count": 2, "shortest_Å": 1.63, "mean_Å": 1.63}, "Nb": {"count": 3, "shortest_Å": 2.67, "mean_Å": 2.87}}, "charge_e": null, "moment_μB": 0.0, "atoms_near": "N -0.52 -0.72 1.36; N -0.75 0.27 -1.42; N 1.95 -0.93 -0.04; Nb 0.92 -1.58 -1.94; N 0.20 2.63 1.00; Nb 1.22 -1.89 1.86; Nb -0.94 0.59 2.81; Nb -2.07 -1.06 -2.16; Nb 2.11 2.51 0.63; N -0.80 -2.79 -1.76; Nb 0.19 2.25 -2.55; Nb -1.63 -2.42 1.87"}, "moving_most_across_the_top": "the guest", "at_the_end": {"neighbours": {"N": {"count": 3, "shortest_Å": 1.66, "mean_Å": 1.72}, "Nb": {"count": 2, "shortest_Å": 2.56, "mean_Å": 2.67}}, "charge_e": null, "moment_μB": 0.0}, "jump_Å": 1.13, "neighbours_left_behind": 2, "other_atoms_that_moved_over_1_Å": [], "band": [[0.0, 0.0], [0.1, 0.03], [0.2, 0.22], [0.4, 0.41], [0.6, 0.56], [0.7, 0.68], [0.9, 0.74], [1.1, 0.72], [1.1, 0.7]], "other_bands'_tops_eV": ["0.74 (to no well)"], "moved_with_spin": false, "rise_in_the_cell's_pressure_from_start_to_top_GPa": 0.4, "estimated_change_at_a_relaxed_volume_eV": {"barrier": 0.01}}, "notes_on_the_results": {"doubts": ["The end lies under 0.05 eV below the top, on the band or in the single points, so the guest may fall straight back."]}}], "run_times": ["r²SCAN relaxations and elastic bands in our DFT code, for a hop into a vacancy, 3 runs (111 atoms): 34 to 56 s each on one H200.", "searches for lower electronic states, and single points in r²SCAN, PBEsol and RPBE, in our DFT code, 7 runs (111 to 112 atoms): 28 to 86 s each on one H200.", "a search for paths on the learned potential PET-MAD-S 1.6, 4 runs (111 atoms): 56 to 586 s each on 4 vCPUs (Intel Xeon).", "r²SCAN relaxations and elastic bands in our DFT code, for a hop into a vacancy, 5 runs (111 atoms): 34 to 80 s each on one H100.", "searches for lower electronic states, and single points in r²SCAN, PBEsol and RPBE, in our DFT code, 8 runs (111 to 112 atoms): 31 to 76 s each on one H100.", "r²SCAN relaxations in our DFT code, of a guest on the host's site, 4 runs (112 atoms): 145 to 249 s each on 8 vCPUs (AMD EPYC 9755).", "r²SCAN relaxation of an element's crystal in our DFT code, 2 runs (1 to 2 atoms): 7 to 9 s each on 8 vCPUs (AMD EPYC).", "PBEsol relaxation of an element's crystal in our DFT code, 2 runs (1 to 2 atoms): 6 to 7 s each on 8 vCPUs (AMD EPYC).", "RPBE relaxation of an element's crystal in our DFT code, 2 runs (1 to 2 atoms): 6 s each on 8 vCPUs (AMD EPYC)."]}